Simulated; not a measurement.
{"formula": "ZrSi", "space_group": "Cmcm", "property": "barrier to an atom's migration", "of": {"atom": "Si", "mechanism": "vacancy", "path": "the easiest"}, "method": {"name": "r²SCAN in a supercell, on paths from nudged elastic bands in the learned potential PET-MAD", "program": "The DFT code, with UPET 0.3.1 and ASE 3.30 for the paths", "known_error": "For vacancies in eight pure metals in our tests, plain r²SCAN missed measured barriers by 0.12 eV on average."}, "notes": ["The barrier is the least energy, above the lowest form of one isolated vacancy, at which the hops that were found join into an endless path. The energy to make the vacancy, its binding to other defects, and zero-point motion are left out.", "The supercell has 48 atoms and repeats every 9.9 Å, with the crystal's lattice held. The vacancy is neutral, since the crystal is a metal.", "The potential's own values come from structures that the learned potential PET-MAD relaxed and DFT didn't. The potential was trained on r²SCAN.", "Only hops between Si's own sites were tried, though in an alloy a path through another element's may be lower.", "Fixed settings of the search for hops, unless a run says otherwise: BFGS relaxes the defect's forms to 0.015 eV/Å or for 150 steps, whichever comes first. A band starts with 5 to 9 images between its ends, and has springs of 1 eV/Å² and the improved tangent. FIRE moves it to 0.3 eV/Å or for 25 steps, and then, with its top image climbing and looser limits for the others, to 0.04 eV/Å or for 80 steps. A band that passes a resting place is split there. A top image that hasn't settled is then moved on its own, by BFGS. A hop is given up if its ends relax to other places, if over 0.12 eV/Å is left on its top image, or if an atom jumps over 2.2 Å between images. In a larger cell BFGS relaxes each form and saddle to 0.01 eV/Å or for 110 steps, with a saddle kept from moving along its band. Any band still running 120 minutes into the search is stopped, and so is any relaxation at 180 minutes.", "Fixed settings of DFT's correction of a hop: it takes up to 10 quasi-Newton steps, which start from the potential's force constants and move no atom over 0.2 Å. They end once the next is predicted to change the energy by under 0.02 eV, or 0.06 after the last that is allowed, and that change is added. A saddle whose first forces reach 0.15 eV/Å (rms) is also tested by a step off it, if any step is left."], "caution": "Some of these results are doubtful; see the notes after them.", "structure": {"cell": {"a": 3.768, "b": 9.945, "c": 3.761}, "sites": [["Zr", "4c", 0, 0.1451, 0.25], ["Si", "4c", 0, 0.4221, 0.25]], "relaxed_in": "r²SCAN", "starting_structure": "a measured one from the Crystallography Open Database"}, "values": {"barrier_eV": 0.77, "path_crosses_the_crystal": "along c", "hops_calculated_in_DFT": [{"between": "two Si sites", "length_Å": 2.44, "direction": "in the bc plane", "saddle_above_the_lowest_form_eV": 0.77}], "neighbours_of_the_moving_atom": {"at_the_limiting_saddle": "4 Zr at 2.65 Å and 2 Si at 2.76 Å", "nearest_other_atom_there": "Zr at 3.63 Å", "nearest_Zr_there_had_they_not_moved": "2.55 Å", "nearest_Zr_when_it_is_on_its_lattice_site": "7 at 2.74 to 2.91 Å"}, "by_the_learned_potential_alone": {"barrier_without_size_correction_eV": 1.06, "energies_along_the_limiting_hop_without_size_correction_eV": [0.0, 0.31, 0.85, 1.06, 0.8, 0.28, 0.01], "limiting_hop_bows_by_Å": 0.0}}, "ground_state": {"method": "r²SCAN", "program": "dft", "energy_above_hull_meV_per_atom": 0, "magnetic_order": "none"}, "notes_on_the_results": {"notes": ["The barrier isn't corrected for the strain between the defect and its periodic copies, which is often worth 0.1 eV. The potential's correction, from a cell of 288 atoms (18.0 Å), wasn't applied, since the potential is too far from r²SCAN here.", "On the potential's vacancy and saddle, r²SCAN found forces of 0.10 eV/Å (rms). Relaxing them in r²SCAN moved atoms by up to 0.06 Å. That took 1 step for the vacancy and 1 step for the saddle.", "No barrier is given for all three directions, since the search in the learned potential found no path in all three directions among the hops of up to 6.3 Å that it screened. It dropped 4 of those, for lying over about 5 eV halfway or for sliding to another resting place. Longer hops weren't tried.", "In the supercell the potential has 1.06 eV for the saddle that limits its own easiest path, and on the same structures, with no atom moved, a second potential, PET-OMat, has 0.95 eV.", "The search follows a limited number of forms and hops, and can miss a lower path. Of 7 candidate hops, 3 were followed to a saddle."]}, "run_times": {"this_property": ["The learned potential PET-MAD, relaxations and nudged elastic bands for a vacancy's hops (47 atoms, at least 3 paths, minima and saddles relaxed again with 287 atoms): 96 s on 16 vCPUs (AMD EPYC).", "The learned potential PET-MAD, finite-difference Hessian to precondition DFT's steps, 2 runs (47 atoms): 32 to 33 s each on 4 vCPUs (Intel Xeon).", "r²SCAN single point, 4 runs (47 atoms, 72 k-points): 33 to 52 s each on 16 vCPUs, summing to 2.9 min.", "Together these used 77 vCPU-minutes."]}}